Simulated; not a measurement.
{"formula": "Bi3TeSe2", "space_group": "P-3m1", "property": "Bader charges", "method": {"name": "r²SCAN+rVV10, with Bader's analysis of the density", "program": "our DFT code", "known_error": "In our tests on over 100 crystals, our DFT code's and VASP's mean charges of an element differed by 0.01 e in the median, and by about 0.3 e at most, in perchlorates, where our DFT code's match a calculation with all the electrons."}, "notes": ["Sites are numbered by element in the order of the structure's list, and are given only where an element's atoms differ by 0.05 e or more.", "A Bader charge is not an oxidation state: in a salt it's usually smaller, and in an alloy it also counts how the atoms share the space.", "Our own script averages the atoms' charges, and gives any maximum of the density on a bond between two like atoms of a non-metal or metalloid to those atoms.", "Electrons between the atoms, as in an electride, count as an atom's unless the density has a maximum there.", "The values leave out spin–orbit coupling."], "caution": "The crystal's structure or ground state is in some doubt; see the notes after the results.", "values": {"mean_charges_e": {"Bi": 0.67, "Te": -0.48, "Se": -0.77}, "charges_of_unlike_sites_e": {"Bi1": 1.09, "Bi2": 0.87, "Bi3": 0.06, "Se1": -0.66, "Se2": -0.88}, "mean_basin_volumes_Å3": {"Bi": 28.9, "Te": 39.0, "Se": 32.2}}, "structure": {"cell": {"a": 4.277, "c": 24.01}, "sites": [["Bi", "2c", 0, 0, 0.1172], ["Bi", "2d", "1/3", "2/3", 0.2721], ["Bi", "2d", "1/3", "2/3", 0.5357], ["Te", "2c", 0, 0, 0.3465], ["Se", "2d", "1/3", "2/3", 0.056], ["Se", "2d", "1/3", "2/3", 0.8044]], "relaxed_in": "r²SCAN+rVV10", "starting_structure": "a calculated one from the Open Quantum Materials Database"}, "ground_state": {"method": "r²SCAN+rVV10", "program": "our DFT code", "energy_above_hull_meV_per_atom": 9, "magnetic_order": "none"}, "notes_on_the_results": {"notes": ["The remaining notes are on the crystal's structure and ground state.", "Another structure of this formula, one from OQMD in space group P-3m1 too but with its atoms arranged differently, lies 7 meV per atom below the crystal.", "The ground state's bands, in r²SCAN+rVV10, touch or overlap only slightly, and that functional can close a real gap."]}, "run_times": {"this_property": ["Our DFT code, r²SCAN+rVV10 single point with Bader charges (12 atoms, 288 k-points): 16 s on 16 vCPUs (AMD EPYC)."]}}